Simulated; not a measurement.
{"property": "adsorption energy", "adsorbate": "CH3", "adsorbate_name": "methyl radical", "adsorbate_formula": "CH3", "surface": "bare RuAl(110)", "series": ["Adsorption of CHx on bare RuAl(110), changing the number of H", "Adsorption of the radicals CH3, NH2, OH and F on bare RuAl(110), changing the element", "Adsorption of CH3 on bare silicides and aluminides, changing the compound"], "definition": "The energy of the slab with one adsorbate, less those of the relaxed clean slab and the free adsorbate, so that a negative one means binding. It has no zero-point, thermal or spin–orbit term.", "method": "Plane-wave PAW DFT, with a dipole correction and Gaussian smearing of 0.2 eV, extrapolated to none. r²SCAN+rVV10 relaxed the slabs at a cutoff of 570 eV with a shifted 2×2 mesh, and their energies are single points with a Γ-centred 3×3 mesh. rev-vdW-DF2, vdW-DF2 and RPBE each relaxed the lowest structure and its references again, with no search of its own (so a looser form may be lower in it) and with the slab scaled to its own lattice, at 510 eV (570 for vdW-DF2). The free adsorbate is in a box, at Γ with 0.01 eV of smearing. The DFT code's cutoffs are the middle of a smooth edge, and its single points have its search for lower electronic states. The slab's runs have no spin, though r²SCAN+rVV10 would lower the clean one's free energy at this smearing by 0.04 eV by making it magnetic, which is probably an artefact.", "slab": "The slab was cut from the bulk crystal, with 4 atomic layers. The lowest 2 are held at the bulk's places. Its cell has 32 Ru and 32 Al, and one adsorbate on one side, which is 1.00 per nm².", "search": "The learned potential PET-MAD with D3 and another learned potential proposed poses from 208 starts and 48 further moves. DFT took a few steps in 10 trials, and went on to relax 2. The search was for the whole molecule, and didn't look for its reactions, whose products may lie much lower. Starts were put in contact, so a barrier may lie between the gas and a structure here.", "known_errors": "Against 21 measured energies of atoms, CH₃, CO and NO on late transition metals, most at a higher coverage than ours, r²SCAN+rVV10 failed our check. It missed them by 0.55 eV on average (23% of their mean), always binding too strongly, and changes between like cases by 0.14 eV (38%). The other methods' errors in the energies were 20% in rev-vdW-DF2, 8% in vdW-DF2 and 8% in RPBE. For CO and NO alone r²SCAN+rVV10's error was 51%, and it put CO on another site on 4 of 5 metals where it is measured on top. Against the RPA on its own structures, on Cu, Ru, Mo and TiN, r²SCAN+rVV10 bound molecules more strongly by 0.42 eV on average (44%, in 38 cases), and atoms and radicals by 0.45 eV (12%, in 17). rev-vdW-DF2 did so by 21% and 13%. In 70 random cases, two searches that were at least as thorough as this one differed by over 0.05 eV in five (by up to 1.2 eV, or about 50%), and in a sixth only one of them found a minimum with the molecule whole. So a lower structure is missed in a few per cent or more. In 25 cases, 1.3 to 2 times the area moved the energy by 0.02 eV on average (1%), and 0.19 at most. On ten metallic faces two more held layers moved CO's and O's energies by 0.06 eV on average (2%), and by 0.13 at most.", "adsorption_energy_eV": {"r²SCAN+rVV10": -2.17, "rev-vdW-DF2": -2.2, "vdW-DF2": -1.41, "RPBE": -1.6}, "agreement": "The 4 functionals agree on the sign. They span 0.79 eV, or 36% of r²SCAN+rVV10's value.", "in_r²SCAN+rVV10": {"geometry": {"about": "A bond here is a distance within 0.4 Å of the sum of two covalent radii, or 0.3 Å with H.", "binding": "Its C is bonded to 1 Al and 2 Ru of the surface, in a hollow with no atom of the next layer beneath it.", "bonds_to_the_surface": {"adsorbate C (which had bonds to 3 H) to surface Ru": {"ang": [2.28, 2.28], "bond_index_ICOBI": [0.29, 0.29]}, "adsorbate C (which had bonds to 3 H) to surface Al": {"ang": [2.26], "bond_index_ICOBI": [0.39]}}, "height_of_its_lowest_C_over_the_outermost_Al_and_Ru_ang": 1.69, "its_most_changed_bonds_free_and_adsorbed_ang": {"C–H": [[1.078, 1.125], [1.078, 1.122], [1.078, 1.097]]}, "angles_free_and_adsorbed_deg": {"at its bonded C": [[120.0, 120.0, 120.0], [104.1, 105.7, 105.8]]}, "largest_move_in_the_slab_but_for_H_ang": {"Ru": 0.09}, "shortest_distance_to_its_periodic_images_ang": 8.56}, "parts_of_the_energy_eV": {"straining_the_slab": 0.06, "straining_the_adsorbate": 0.56, "joining_the_two_in_those_shapes": -2.79}, "rVV10's_term_within_the_whole_eV": -0.18, "bader_charges_e": {"net_on_the_adsorbate's_atoms": -0.52, "at_its_closest_bonds_before_and_after": {"surface Ru": [-1.84, -1.58], "adsorbate C (which had bonds to 3 H)": [-0.1, -0.59], "surface Al": [1.72, 1.99]}}, "dipole_of_the_free_adsorbate_debye": 0.0, "work_function_clean_and_covered_eV": [4.82, 4.53], "d_band_centre_of_the_clean_site_from_the_fermi_level_eV": {"Ru": -0.92}, "moments_muB": {"free_adsorbate": 1.0, "clean_slab": 0.0, "slab_with_the_adsorbate": 0.0, "of_which_on_the_adsorbate_by_hirshfeld": 0.0}, "vibrations": {"about": "Harmonic and unscaled. The slab is fixed but for atoms bonded to the adsorbate (unless 6.5 or more times as heavy as their partner), so some modes are partly the slab's. The zero-point change is with all of it fixed. The adsorbed list has only modes with over 12% of their kinetic energy on the adsorbate. Modes against the surface are rough, and those under 100 cm⁻¹ aren't listed.", "free_per_cm": [3295, 3294, 3111, 1401, 1401, 552], "adsorbed_per_cm": [2996, 2726, 2686, 1368, 1296, 1234, 647, 547, 383, 332, 295, 265, 251, 249, 167], "change_of_zero_point_energy_on_adsorption_eV": 0.1}, "structure": {"about": "In Å, from the slab's nearest atom, with z along the outward normal.", "cell_ang": [[11.907, 0.0, 0.0], [-5.954, 8.42, 0.0], [0.0, 0.0, 23.0]], "adsorbate": ["C 1.47 -0.67 1.61", "H 0.58 -0.10 1.99", "H 2.35 -0.10 2.01", "H 1.47 -1.63 2.13"], "nearest_atoms_of_the_slab": ["Ru 0.00 0.00 0.00", "Ru 2.94 0.00 0.00", "Al 1.47 -2.15 -0.11", "Al 1.47 2.14 -0.13", "Al -1.50 -2.11 -0.09", "Al 4.44 -2.11 -0.09", "Al -1.48 2.10 -0.09", "Al 4.42 2.10 -0.09", "Ru -0.02 -4.24 -0.09", "Ru 2.96 -4.24 -0.10", "Al 1.47 0.00 -2.15"]}}, "as_the_other_functionals_relaxed_it": {"rev-vdW-DF2": {"lattice_longer_by_percent": 0.5, "bond_from_its_C_to_Ru_ang": 2.29}, "vdW-DF2": {"lattice_longer_by_percent": 2.7, "bond_from_its_C_to_Ru_ang": 2.46}, "RPBE": {"lattice_longer_by_percent": 1.5, "bond_from_its_C_to_Ru_ang": 2.32}}, "orbital_levels_from_the_vacuum_eV": {"about": "An empty level within 1.2 eV of the vacuum is left out.", "r²SCAN+rVV10": {"free_adsorbate": {"highest_filled": -5.86, "lowest_empty": -2.01}}}, "runs_below": "They are those on the slab with its adsorbate, and any that ran out of memory. The references' had like inputs, and are left out with their warnings. The first steps were stopped after six on purpose, which the DFT code can call a failure.", "run_times": ["relaxations with a learned potential, and not DFT (68 atoms): 16 s on one shared H100.", "search for poses with the learned potential PET-MAD-S 1.6.0 and D3 (68 atoms): 756 s on 16 vCPUs (AMD EPYC).", "r²SCAN+rVV10 first steps from several poses in the DFT code, 3 runs (68 atoms): 259 to 560 s each on 8 vCPUs (AMD EPYC).", "r²SCAN+rVV10 relaxation (68 atoms): 89 s on 8 vCPUs (AMD EPYC).", "r²SCAN+rVV10 forces at displaced structures, for vibrations, in the DFT code (68 atoms): 1,204 s on 8 vCPUs (AMD EPYC).", "r²SCAN+rVV10 single point (68 atoms): 498 s on 8 vCPUs (AMD EPYC).", "rev-vdW-DF2 relaxation (68 atoms): 87 s on 8 vCPUs (AMD EPYC).", "rev-vdW-DF2 single point (68 atoms): 58 s on 8 vCPUs (AMD EPYC).", "vdW-DF2 relaxation (68 atoms): 67 s on 8 vCPUs (AMD EPYC).", "vdW-DF2 single point (68 atoms): 84 s on 8 vCPUs (AMD EPYC).", "RPBE relaxation (68 atoms): 69 s on 8 vCPUs (AMD EPYC).", "RPBE single point (68 atoms): 60 s on 8 vCPUs (AMD EPYC)."]}